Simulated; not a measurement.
{"formula": "Hg2ZnTe3", "space_group": "Cc", "property": "Pockels effect", "method": {"name": "r²SCAN perturbation theory for χ⁽²⁾, the Raman tensors and the Born charges, and r²SCAN+rVV10 finite displacements for the vibrations at Γ, in a clamped cell at 0 K and at low optical frequency", "program": "The DFT code, with our own scripts for combining those by Veithen, Gonze and Ghosez's formula", "known_error": "The error of these figures isn't known, since our tests against measurement counted no such run."}, "notes": ["The remaining notes are on the crystal's structure and ground state.", "With spin–orbit coupling a gap in r²SCAN+rVV10 is usually too narrow, so it needn't be nearer the real one than the gap without."], "caution": "Some of these results are doubtful; see the notes after them.", "structure": {"cell": {"a": 7.79, "b": 13.539, "c": 7.785, "beta": 109.25}, "sites": [["Hg", "4a", 0, 0.0847, 0], ["Hg", "4a", 0.0037, 0.2551, 0.4996], ["Zn", "4a", 0.0009, 0.42, 0.9984], ["Te", "4a", 0.1163, 0.4261, 0.3588], ["Te", "4a", 0.1212, 0.2603, 0.8824], ["Te", "4a", 0.1428, 0.0846, 0.3833]], "relaxed_in": "r²SCAN+rVV10", "starting_structure": "a calculated one from the Alexandria database"}, "values": {"largest_r_pm_per_V": null, "largest_n3r_pm_per_V": null, "largest_n3r_over_the_permittivity_along_the_field_pm_per_V": null}, "ground_state": {"method": "r²SCAN+rVV10", "program": "dft", "energy_above_hull_meV_per_atom": 5, "magnetic_order": "none"}, "notes_on_the_results": {"notes": ["This run failed a check, so its figures are only in these notes, as calculated, and aren't given as values. In r²SCAN+rVV10 the gap is only 0.21 eV, under our limit of 0.3 eV, below which a response of third order may be far off. In r²SCAN+rVV10 the least direct gap is only 0.21 eV, under our limit of 0.7 eV, below which a response of third order depends strongly on the gap, and may not be converged. In r²SCAN+rVV10 the least direct gap is only 0.21 eV, under our limit of 0.3 eV, below which the response to a field may not be converged.", "The electrons' response keeps r²SCAN's own gap, which is about 0.2 eV on its k-mesh, though a mesh can miss the band edges. The cell is clamped, as above its acoustic resonances, so the part that a piezoelectric strain adds is left out.", "r in pm/V, with its electrons' and its ions' parts in brackets, and x along a, y along b and z normal to both: r₃₃ = −15.7 (−13.3, −2.37), r₂₁ = −12.7 (−10.7, −2.05), r₁₁ = +12.5 (+11.4, +1.10), r₆₂ = −11.6 (−10.6, −0.99), r₂₃ = +10.7 (+8.24, +2.42), r₁₃ = +10.4 (+8.56, +1.89), and the other independent entries are smaller.", "The largest coefficient for any polarisation of the light and direction of the field is 18.8 pm/V, for light polarised at θ = 69° from z and φ = 0° from x, and a field at θ = 69° from z and φ = 0° from x. The clamped permittivity along that field is 18.8.", "Of that coefficient, taken as positive, the electrons give +16.6 pm/V and the ions +2.24. The ions' largest parts come from the vibrations at 37 cm⁻¹ (+1.36 pm/V, with its kinetic energy 64% on Hg, 25% on Te and 11% on Zn), 94 cm⁻¹ (+1.18 pm/V, with 62% on Hg and 29% on Te) and 22 cm⁻¹ (+0.83 pm/V, with 72% on Hg and 26% on Te).", "The electrons' refractive index n at low frequency is 3.479 for light polarised at θ = 18° from z and φ = 180° from x; 3.503 along b; 3.524 at θ = 72° from z and φ = 0° from x (x lies along a, and z is normal to a and b). A field E changes the refractive index n by −n³rE/2.", "The product n³r reaches 824 pm/V, for about the same light and field as r.", "The ratio of n³r to the clamped permittivity along the field reaches 43.9 pm/V, for about the same light and field as r.", "Spin–orbit coupling, which this response leaves out, closes the crystal's calculated gap, and if it closes the real one these values don't hold.", "The remaining notes are on the crystal's structure and ground state.", "In r²SCAN+rVV10, a gap as narrow as this crystal's is often half the real one, or less."]}, "run_times": {"this_property": ["r²SCAN DFPT Raman tensors and χ⁽²⁾ with their ground state (12 atoms, 3×3×3 k-mesh, 6×6×6 k-mesh for the density and further k-points of its own for the field's response): 89 min on 16 vCPUs (AMD EPYC).", "r²SCAN+rVV10 finite-difference Γ-point phonons with their ground state (12 atoms, 108 k-points): 6.4 min on 16 vCPUs (AMD EPYC).", "r²SCAN DFPT permittivity and Born charges with their ground state (12 atoms, 108 k-points, 240-point k-mesh for the density and further k-points of its own for the field's response): 4.3 min on 16 vCPUs (AMD EPYC).", "Together these used 26 vCPU-hours."]}}